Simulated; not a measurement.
{"series": "Scattering at the faces of Mo (bcc), with half of a further layer, on random sites", "what_changes": "the face", "about": "These values are gathered from the members' own records, and the series may have further members that aren't given here. A pair of members is compared in the methods that have both. The methods disagree on it if two put it in opposite orders, each by more than any stated margin, and it's otherwise too close to tell if one is within that margin. Signs are counted likewise. A percentage is null where the mean size is within the margin. Agreement between methods doesn't show that they're right.", "quantities": [{"quantity": "drift_lost", "methods_and_checks": ["Plane-wave PAW DFT in the DFT code gave the probabilities with which the face reflects each Bloch state at the Fermi level of a half-infinite crystal into each other one. Boltzmann's equation then gave what that costs a current along the face, with the crystal's own band velocities and one mean free path for all states. Nothing is fitted. Structures were relaxed in r²SCAN (with rVV10 under a sheet), in cells about 1 nm wide, but for steps and ordered layers. A learned potential first relaxed any defects and roughness, and annealed or melted any cover that was laid at random, which may have ordered. All methods share those structures. Faces and their endings were chosen by their geometry, and not by their energies. drift_lost is 0 for a face that keeps every electron's velocity along it, and 1 for a diffuse one, and it passes 1 where electrons are turned back. One minus it is the specularity that gives a thick film the same resistivity under Fuchs' boundary condition on this crystal's own Fermi surface. That isn't the one that the free-electron formula would fit, nor the share that keeps its wavevector. The added resistivity times the thickness is for one such face on a film that is much thicker than the mean free path, and doesn't depend on that path. Both are means over the current's directions in the face, unless one is named. A point defect's cross-section is the rise in drift_lost over the flat bare face's, times the area for each defect. The atoms are frozen. Left out are roughness on scales beyond the cell, any conduction by surface states or by a covering layer itself, collisions while an electron lingers at the face, and a thin film's own quantised bands. This method missed its lab check. The main method differed from 14 measured rises in resistivity of thin single-crystal films, of 6 elemental metals, by a factor of 1.8 on average (all too low), with a guessed roughness or cover and the other face diffuse. In the one magnet it was over fourfold too low. It differed from 12 measured effects of covering or roughening a face by a factor of 2.0 on average, and on differences between one metal's covers did hardly better than predicting none. Nearly all of those measurements are from one laboratory. No compound has a firm check. Earlier calculations of scattering at faces missed too. For adsorbates in eight small cells, a cutoff of 570 eV, a thicker slab and a denser self-consistent mesh each moved drift_lost by at most 1.5%, four times the summed k-points by at most 3% (but one bare face's by 7%), and a deeper and finer relaxation by at most 6%. Cells 1.5 times as wide moved it by at most 3% for four rough faces and by +13% for an oxidised one, and raised four lone adsorbates' cross-sections by 0 to 23%. A smearing of 0.2 eV can itself change a face's reflections. Quantum wave packets, in tight-binding models fitted to DFT, were run on wide unrelaxed films 4 to 10 nm thick, with a lifetime of 15 fs. Their rise over the bulk's resistivity was the following multiple of this model's for the same finite film: 1.07 to 1.4 for rough Cu(111) and Cu(100), 1.4 to 1.6 for rough Rh(111), 1.6 to 2.4 for rough Mo(100), 0.8 to 0.9 for flat Cu(111), 1.2 to 1.3 for flat Rh(111), and 1.6 to 1.9 for flat Mo(100). On flat Cu(100) they gave a rise of 2 to 4%, where this model gives under 0.5%."], "members": [{"member": "Mo(110)", "note": "A whole layer of the conductor is 2.23 Å thick.", "r²SCAN": 0.77, "PBEsol": 0.789, "LAK": 0.771}, {"member": "Mo(100)", "note": "A whole layer of the conductor is 1.58 Å thick. In this cell the flat bare face is reconstructed, with its outermost atoms 0.25 Å rms off the crystal's period. It may differ in another cell or when warm.", "r²SCAN": 0.813, "PBEsol": 0.809, "LAK": 0.808}, {"member": "Mo(211)", "note": "A whole layer of the conductor is 1.29 Å thick.", "r²SCAN": 0.771, "PBEsol": 0.782, "LAK": 0.775}, {"member": "Mo(111)", "note": "A whole layer of the conductor is 1.82 Å thick.", "r²SCAN": 0.859, "PBEsol": 0.854, "LAK": 0.856}], "agreement": {"margin": 0.02, "all methods": {"on_each_member's_sign": {"agree": 4, "disagree": 0}, "on_each_pair's_order": {"agree": 4, "disagree": 0, "too_close_to_tell": 2}}, "PBEsol against r²SCAN": {"on_each_member's_sign": {"agree": 4, "disagree": 0}, "on_each_pair's_order": {"agree": 4, "disagree": 0, "too_close_to_tell": 2}, "mean_difference": 0.00525, "mean_absolute_difference_as_percent_of_the_mean_size": 1.2, "mean_absolute_difference_in_changes_between_members_as_percent_of_their_mean_size": 28.2}, "LAK against r²SCAN": {"on_each_member's_sign": {"agree": 4, "disagree": 0}, "on_each_pair's_order": {"agree": 5, "disagree": 0, "too_close_to_tell": 1}, "mean_difference": -0.00075, "mean_absolute_difference_as_percent_of_the_mean_size": 0.4, "mean_absolute_difference_in_changes_between_members_as_percent_of_their_mean_size": 10.0}}}, {"quantity": "one face's added resistivity times the film's thickness, in µΩ cm nm", "methods_and_checks": ["Plane-wave PAW DFT in the DFT code gave the probabilities with which the face reflects each Bloch state at the Fermi level of a half-infinite crystal into each other one. Boltzmann's equation then gave what that costs a current along the face, with the crystal's own band velocities and one mean free path for all states. Nothing is fitted. Structures were relaxed in r²SCAN (with rVV10 under a sheet), in cells about 1 nm wide, but for steps and ordered layers. A learned potential first relaxed any defects and roughness, and annealed or melted any cover that was laid at random, which may have ordered. All methods share those structures. Faces and their endings were chosen by their geometry, and not by their energies. drift_lost is 0 for a face that keeps every electron's velocity along it, and 1 for a diffuse one, and it passes 1 where electrons are turned back. One minus it is the specularity that gives a thick film the same resistivity under Fuchs' boundary condition on this crystal's own Fermi surface. That isn't the one that the free-electron formula would fit, nor the share that keeps its wavevector. The added resistivity times the thickness is for one such face on a film that is much thicker than the mean free path, and doesn't depend on that path. Both are means over the current's directions in the face, unless one is named. A point defect's cross-section is the rise in drift_lost over the flat bare face's, times the area for each defect. The atoms are frozen. Left out are roughness on scales beyond the cell, any conduction by surface states or by a covering layer itself, collisions while an electron lingers at the face, and a thin film's own quantised bands. This method missed its lab check. The main method differed from 14 measured rises in resistivity of thin single-crystal films, of 6 elemental metals, by a factor of 1.8 on average (all too low), with a guessed roughness or cover and the other face diffuse. In the one magnet it was over fourfold too low. It differed from 12 measured effects of covering or roughening a face by a factor of 2.0 on average, and on differences between one metal's covers did hardly better than predicting none. Nearly all of those measurements are from one laboratory. No compound has a firm check. Earlier calculations of scattering at faces missed too. For adsorbates in eight small cells, a cutoff of 570 eV, a thicker slab and a denser self-consistent mesh each moved drift_lost by at most 1.5%, four times the summed k-points by at most 3% (but one bare face's by 7%), and a deeper and finer relaxation by at most 6%. Cells 1.5 times as wide moved it by at most 3% for four rough faces and by +13% for an oxidised one, and raised four lone adsorbates' cross-sections by 0 to 23%. A smearing of 0.2 eV can itself change a face's reflections. Quantum wave packets, in tight-binding models fitted to DFT, were run on wide unrelaxed films 4 to 10 nm thick, with a lifetime of 15 fs. Their rise over the bulk's resistivity was the following multiple of this model's for the same finite film: 1.07 to 1.4 for rough Cu(111) and Cu(100), 1.4 to 1.6 for rough Rh(111), 1.6 to 2.4 for rough Mo(100), 0.8 to 0.9 for flat Cu(111), 1.2 to 1.3 for flat Rh(111), and 1.6 to 1.9 for flat Mo(100). On flat Cu(100) they gave a rise of 2 to 4%, where this model gives under 0.5%."], "members": [{"member": "Mo(110)", "note": "A whole layer of the conductor is 2.23 Å thick.", "r²SCAN": 8.12, "PBEsol": 8.09, "LAK": 8.39}, {"member": "Mo(100)", "note": "A whole layer of the conductor is 1.58 Å thick. In this cell the flat bare face is reconstructed, with its outermost atoms 0.25 Å rms off the crystal's period. It may differ in another cell or when warm.", "r²SCAN": 10.41, "PBEsol": 9.91, "LAK": 10.86}, {"member": "Mo(211)", "note": "A whole layer of the conductor is 1.29 Å thick.", "r²SCAN": 8.85, "PBEsol": 8.72, "LAK": 9.19}, {"member": "Mo(111)", "note": "A whole layer of the conductor is 1.82 Å thick.", "r²SCAN": 9.92, "PBEsol": 9.61, "LAK": 10.18}], "agreement": {"margin": 0.3, "all methods": {"on_each_member's_sign": {"agree": 4, "disagree": 0}, "on_each_pair's_order": {"agree": 5, "disagree": 0, "too_close_to_tell": 1}}, "PBEsol against r²SCAN": {"on_each_member's_sign": {"agree": 4, "disagree": 0}, "on_each_pair's_order": {"agree": 5, "disagree": 0, "too_close_to_tell": 1}, "mean_difference": -0.242, "mean_absolute_difference_as_percent_of_the_mean_size": 2.6, "mean_absolute_difference_in_changes_between_members_as_percent_of_their_mean_size": 20.0}, "LAK against r²SCAN": {"on_each_member's_sign": {"agree": 4, "disagree": 0}, "on_each_pair's_order": {"agree": 6, "disagree": 0}, "mean_difference": 0.33, "mean_absolute_difference_as_percent_of_the_mean_size": 3.5, "mean_absolute_difference_in_changes_between_members_as_percent_of_their_mean_size": 8.1}}}]}